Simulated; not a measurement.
{"formula": "Cu2NiTi3(PO4)6", "space_group": "P1", "property": "Bader charges", "method": {"name": "r²SCAN+U (U = 3 eV on Cu, 2.4 eV on Ni and 1.4 eV on Ti), with Bader's analysis of the density", "program": "our DFT code", "known_error": "In our tests on over 100 crystals, our DFT code's and VASP's mean charges of an element differed by 0.01 e in the median, and by about 0.3 e at most, in perchlorates, where our DFT code's match a calculation with all the electrons."}, "notes": ["Sites are numbered by element in the order of the structure's list, and are given only where an element's atoms differ by 0.05 e or more.", "A Bader charge is not an oxidation state: in a salt it's usually smaller, and in an alloy it also counts how the atoms share the space.", "Our own script averages the atoms' charges, and gives any maximum of the density on a bond between two like atoms of a non-metal or metalloid to those atoms.", "The remaining notes are on the crystal's structure and ground state.", "In our tests on ten oxides and oxychlorides of divalent Cu, the gap in r²SCAN with a U missed measured ones by 0.4 eV on average, and was from 1.0 too narrow to 0.4 too wide.", "r²SCAN+U can choose the wrong magnetic order, or give one to a crystal that really has none.", "Where Cu is beyond divalent, the gap and the moments can be false: r²SCAN with a U gave both to LaCuO₃, whose films are paramagnetic metals (Wang et al., arXiv:2504.07369, 2025).", "With a U, an order of the d orbitals can distort a crystal far more than it really does."], "caution": "The crystal's structure or ground state is in some doubt; see the notes after the results.", "structure": {"cell": {"a": 8.256, "b": 8.515, "c": 8.519, "alpha": 60.48, "beta": 61.14, "gamma": 61.11}, "sites": [["Cu", "1a", 0, 0, 0], ["Cu", "1a", 0.5003, 0.4953, 0.5093], ["Ni", "1a", 0.861, 0.8615, 0.8643], ["Ti", "1a", 0.1389, 0.1511, 0.1454], ["Ti", "1a", 0.3564, 0.3604, 0.3568], ["Ti", "1a", 0.6418, 0.653, 0.6494], ["P", "1a", 0.0547, 0.4714, 0.7527], ["P", "1a", 0.2502, 0.9609, 0.5476], ["P", "1a", 0.4478, 0.7615, 0.0416], ["P", "1a", 0.5521, 0.253, 0.9643], ["P", "1a", 0.7533, 0.0508, 0.462], ["P", "1a", 0.9446, 0.5412, 0.2587], ["O", "1a", 0.0322, 0.6221, 0.8084], ["O", "1a", 0.0589, 0.2755, 0.9129], ["O", "1a", 0.0944, 0.9574, 0.7396], ["O", "1a", 0.1033, 0.4733, 0.3444], ["O", "1a", 0.1849, 0.0092, 0.383], ["O", "1a", 0.2474, 0.927, 0.0457], ["O", "1a", 0.2566, 0.4396, 0.5895], ["O", "1a", 0.3344, 0.1154, 0.4882], ["O", "1a", 0.3855, 0.1877, 0.0101], ["O", "1a", 0.4106, 0.7632, 0.5617], ["O", "1a", 0.413, 0.6018, 0.2366], ["O", "1a", 0.4938, 0.6965, 0.8795], ["O", "1a", 0.495, 0.3315, 0.118], ["O", "1a", 0.5647, 0.4137, 0.7697], ["O", "1a", 0.5939, 0.2511, 0.4284], ["O", "1a", 0.6051, 0.8197, 0.0132], ["O", "1a", 0.684, 0.8891, 0.507], ["O", "1a", 0.7439, 0.5536, 0.4215], ["O", "1a", 0.7466, 0.0927, 0.9628], ["O", "1a", 0.8132, 0.0192, 0.616], ["O", "1a", 0.8876, 0.522, 0.6833], ["O", "1a", 0.9132, 0.0602, 0.2631], ["O", "1a", 0.9464, 0.7321, 0.1047], ["O", "1a", 0.986, 0.3838, 0.1917]], "relaxed_in": "r²SCAN+U (U = 3 eV on Cu, 2.4 eV on Ni and 1.4 eV on Ti)", "starting_structure": "a calculated one from the Materials Project"}, "values": {"mean_charges_e": {"Cu": 1.39, "Ni": 1.47, "Ti": 2.48, "P": 3.9, "O": -1.46}, "charges_of_unlike_sites_e": {"O1": -1.52, "O2": -1.47, "O3": -1.49, "O4": -1.44, "O5": -1.44, "O6": -1.46, "O7": -1.45, "O8": -1.44, "O9": -1.44, "O10": -1.46, "O11": -1.48, "O12": -1.42, "O13": -1.44, "O14": -1.48, "O15": -1.46, "O16": -1.52, "O17": -1.42, "O18": -1.46, "O19": -1.48, "O20": -1.52, "O21": -1.43, "O22": -1.46, "O23": -1.5, "O24": -1.44}, "mean_basin_volumes_Å3": {"Cu": 10.5, "Ni": 8.5, "Ti": 6.8, "P": 2.8, "O": 15.0}}, "ground_state": {"method": "r²SCAN+U", "program": "our DFT code", "energy_above_hull_meV_per_atom": 41, "magnetic_order": "antiferromagnetic"}, "notes_on_the_results": {"notes": ["The remaining notes are on the crystal's structure and ground state.", "The crystal's relaxation began in space group R3 with 36 atoms in the primitive cell, and didn't keep that symmetry."]}, "run_times": {"this_property": ["Our DFT code, r²SCAN+U single point with Bader charges (72 atoms, 60 k-points, spin-polarised): 8.1 min on 16 vCPUs (AMD EPYC)."]}}